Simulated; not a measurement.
{"material": "amorphous Si₀.₇Zr₀.₃O₁.₄₅N₀.₃₆ on monolayer WSe₂", "family": "amorphous insulators on monolayer channels", "design": {"channel": "WSe2", "host": "Si", "guest": "Zr", "share": 0.3, "nitrogen": 0.2}, "what": "one periodic stack of amorphous Si₀.₇Zr₀.₃O₁.₄₅N₀.₃₆ and monolayer WSe₂, with two interfaces", "formula": "W12Zr14H8N18O71Se24Si33", "method": "A stack is periodic, with one perfect trigonal prismatic sheet of 12 formula units between the two faces of a film of the insulator. The film was melted and quenched alone by the learned potential PET-MAD, with every mass set to 25 u, and four hydrogens on each face, which extra anions balance (two H₂O in an oxide). Restraints kept it within 21 Å, the anions apart, and each hydrogen on an anion near its face. That potential, with D3's dispersion, laid the sheet on the film and set the stack's height. Then r²SCAN+rVV10 relaxed its atoms for up to about eight steps at Γ, and r²SCAN at one other k-point lined up the sheet and the film's middle by the potentials at their atoms. The insulator's edges are medians over 6 cells of the glass alone, which PET-MAD quenched and r²SCAN relaxed. They are from PBE0 with 1/ε∞ of exact exchange, in one snapshot of PET-MAD's zero-point and 300 K vibrations. The sheet is cut from the 2H crystal, as r²SCAN+rVV10 relaxes that. Its edges are the free sheet's in HSE06, each moved as spin–orbit coupling moves r²SCAN's. The code is our DFT code, but for the crystal, the spin–orbit shifts and the glass's ε∞, which are VASP's.", "check_against_measurements": {"summary": "This method failed its check, against 20 barriers for holes by photoemission on MoS₂ and WS₂ of one or more layers. A change of insulator was 1.31 eV off (root mean square), where 0.5 was allowed and predicting no change gives 1.28. The values were 1.0 eV off, and the worst, one each of TiO₂ and ZnO, 2.5 eV. Three changes of channel on silica were 0.95 eV off, against 0.57. Six conduction edges by internal photoemission were from 0.4 eV too low to 1.4 eV too high. These figures are from before hydrogen was tethered to the anions in the melt. The channel's gap, which the barrier for electrons subtracts, is unchecked, as are the density, the permittivity and the bonds.", "properties": {}}, "caveats": ["The barriers rest on the dipoles of the film's faces, which the potential and the assumed amount of hydrogen set, and the standard errors leave that out. The potential feels no long-range field, and nothing keeps a film unpolarised. So a stack's barriers are for the film's middle, between faces whose own can differ by 2 eV. An insulator that is grown on a sheet may meet it quite differently, and its screening of the sheet's gap isn't included.", "A stack has a gap if r²SCAN gives it over 0.3 eV at its one k-point. The others are averaged in, and the mean is unsound if they are the majority.", "By our own rule, a cell is partly crystallised if its cations' strongest Bragg peak is over half a perfect crystal's. Glassy ones have 0.15 to 0.4 of it, and some lie between.", "The hybrid's gaps of these glasses can miss those of real films by about 2 eV either way. Silica's is 9.9 eV against a measured 8.9 (Afanas'ev and Stesmans, 2000).", "The quick quench leaves defects in some films, such as molecules of water, or silicon with under four anions."], "against_photoemission": "This very pair wasn't compared. In the check's SiO₂ on multilayer WSe₂, the insulator's conduction edge over the channel's valence edge is 0.41 eV below one group's measured value. Nitrogen moves the valence edge, and this design may miss by another amount.", "this_stack": {"electron_barrier_ev": 1.891, "hole_barrier_ev": 2.836, "r2scan_gap_at_one_k_point_ev": 2.306}, "mean_of_all_stacks": {"electron_barrier_ev": 1.341, "hole_barrier_ev": 3.385, "percent_with_a_gap": 93.75}, "partly_crystallised": false, "strongest_bragg_peak_of_the_cations": 0.155, "closest_pair_across_without_hydrogen": {"atoms": "Se–O", "angstrom": 3.21}, "hydrogens_on_no_anion": 0, "oxygens_with_two_or_more_hydrogens": 1, "silicons_with_under_four_anions": 1, "quench_ps": 13.8, "structure_from_learned_potential": {"lattice_angstrom": [[11.424, 0.0, 0.0], [-5.712, 9.894, 0.0], [0.0, 0.0, 26.534]], "sites_fractional": [["W", 0.1568, 0.672, 0.0582], ["Se", 0.825, 0.3391, 0.9954], ["Se", 0.8249, 0.34, 0.1209], ["W", 0.3233, 0.0055, 0.0584], ["Se", 0.9914, 0.6713, 0.9944], ["Se", 0.9909, 0.6734, 0.1205], ["W", 0.1579, 0.1734, 0.0582], ["Se", 0.8243, 0.8392, 0.9946], ["Se", 0.8248, 0.8384, 0.1178], ["W", 0.3242, 0.5065, 0.0589], ["Se", 0.9925, 0.1741, 0.995], ["Se", 0.99, 0.1716, 0.1206], ["W", 0.4914, 0.8395, 0.0581], ["Se", 0.1582, 0.5061, 0.9956], ["Se", 0.1572, 0.5063, 0.1214], ["W", 0.4907, 0.3412, 0.0587], ["Se", 0.1594, 0.0079, 0.995], ["Se", 0.1565, 0.0053, 0.1205], ["W", 0.6564, 0.6712, 0.0573], ["Se", 0.3241, 0.341, 0.9962], ["Se", 0.3239, 0.3395, 0.1215], ["W", 0.8248, 0.0072, 0.0572], ["Se", 0.4899, 0.6726, 0.9956], ["Se", 0.4925, 0.6736, 0.1209], ["W", 0.6591, 0.1728, 0.0584], ["Se", 0.3239, 0.8387, 0.9958], ["Se", 0.3241, 0.8392, 0.1208], ["W", 0.8249, 0.5063, 0.0579], ["Se", 0.4915, 0.1742, 0.9969], ["Se", 0.4911, 0.1729, 0.1207], ["W", 0.9927, 0.839, 0.0568], ["Se", 0.6572, 0.505, 0.9951], ["Se", 0.6586, 0.5072, 0.1208], ["W", 0.9916, 0.3398, 0.0583], ["Se", 0.6574, 0.0063, 0.995], ["Se", 0.659, 0.0059, 0.1206], ["O", 0.3649, 0.2679, 0.7285], ["O", 0.7892, 0.2541, 0.3017], ["Si", 0.9787, 0.8795, 0.7265], ["Si", 0.5903, 0.2189, 0.4787], ["O", 0.5713, 0.2623, 0.5335], ["O", 0.1988, 0.2352, 0.6483], ["O", 0.9781, 0.3283, 0.6485], ["N", 0.0821, 0.5889, 0.7032], ["O", 0.9553, 0.7298, 0.7092], ["Si", 0.354, 0.5684, 0.3062], ["N", 0.8186, 0.859, 0.7318], ["O", 0.535, 0.6238, 0.5581], ["N", 0.4504, 0.5196, 0.3354], ["O", 0.923, 0.5387, 0.7942], ["Zr", 0.8308, 0.1795, 0.6055], ["O", 0.6559, 0.2045, 0.6187], ["O", 0.7424, 0.2421, 0.4726], ["Si", 0.5508, 0.0021, 0.4204], ["O", 0.8158, 0.9407, 0.8278], ["O", 0.6508, 0.2573, 0.7845], ["O", 0.6455, 0.9523, 0.4486], ["N", 0.3853, 0.7143, 0.8676], ["O", 0.4959, 0.4296, 0.7988], ["O", 0.9844, 0.8315, 0.2802], ["O", 0.8485, 0.5181, 0.641], ["Si", 0.5418, 0.8338, 0.3456], ["O", 0.361, 0.1709, 0.6158], ["O", 0.2295, 0.5275, 0.3492], ["O", 0.5518, 0.7162, 0.6764], ["Si", 0.5537, 0.0478, 0.6343], ["N", 0.4683, 0.9767, 0.7872], ["Si", 0.7096, 0.8553, 0.4372], ["Si", 0.1099, 0.345, 0.8197], ["O", 0.3862, 0.2976, 0.3883], ["O", 0.0482, 0.6041, 0.5421], ["N", 0.0954, 0.0702, 0.5808], ["N", 0.8185, 0.3997, 0.3869], ["O", 0.1535, 0.7494, 0.312], ["Zr", 0.0625, 0.7461, 0.4886], ["O", 0.4233, 0.7323, 0.3057], ["O", 0.4969, 0.0554, 0.6911], ["Si", 0.0098, 0.4524, 0.5237], ["O", 0.8098, 0.7, 0.8137], ["Zr", 0.9401, 0.9857, 0.5306], ["O", 0.8838, 0.6053, 0.4534], ["Si", 0.7621, 0.8047, 0.7918], ["Si", 0.3625, 0.3853, 0.7613], ["Si", 0.82, 0.0816, 0.8163], ["O", 0.299, 0.5518, 0.646], ["O", 0.8436, 0.9228, 0.2299], ["O", 0.7638, 0.69, 0.6469], ["Si", 0.6889, 0.6884, 0.5396], ["O", 0.9014, 0.0557, 0.6462], ["Zr", 0.2458, 0.7211, 0.3688], ["O", 0.0623, 0.1823, 0.4833], ["Si", 0.9966, 0.7066, 0.3028], ["Zr", 0.7345, 0.8466, 0.6562], ["Si", 0.5456, 0.3626, 0.3864], ["Zr", 0.7189, 0.4546, 0.7909], ["O", 0.7116, 0.5115, 0.7215], ["O", 0.2595, 0.4158, 0.4558], ["O", 0.5791, 0.2941, 0.3373], ["Zr", 0.2958, 0.1095, 0.6851], ["Zr", 0.3431, 0.5477, 0.5734], ["N", 0.63, 0.772, 0.3821], ["Zr", 0.2692, 0.3733, 0.3857], ["Si", 0.069, 0.5669, 0.7668], ["O", 0.992, 0.4272, 0.4636], ["N", 0.3639, 0.7633, 0.708], ["O", 0.4996, 0.5552, 0.8809], ["Si", 0.2971, 0.8222, 0.5756], ["Zr", 0.0232, 0.7571, 0.8239], ["O", 0.1112, 0.1839, 0.3864], ["O", 0.9718, 0.2013, 0.8255], ["O", 0.4902, 0.0618, 0.4614], ["Si", 0.6176, 0.6303, 0.3503], ["O", 0.1917, 0.7419, 0.6262], ["Si", 0.2096, 0.7424, 0.6878], ["O", 0.7314, 0.5727, 0.5466], ["O", 0.4647, 0.0336, 0.8903], ["O", 0.5956, 0.7305, 0.8033], ["O", 0.2289, 0.3223, 0.7965], ["O", 0.2581, 0.9012, 0.71], ["Si", 0.1851, 0.3311, 0.5073], ["O", 0.2963, 0.5031, 0.2512], ["Si", 0.3976, 0.6351, 0.6932], ["O", 0.7015, 0.0991, 0.8481], ["Si", 0.819, 0.6131, 0.6804], ["O", 0.8768, 0.9741, 0.4369], ["O", 0.9238, 0.5825, 0.2623], ["Zr", 0.3222, 0.84, 0.8441], ["O", 0.7819, 0.8313, 0.5722], ["Si", 0.5119, 0.4262, 0.8613], ["O", 0.0856, 0.4388, 0.7808], ["N", 0.1375, 0.4274, 0.542], ["Zr", 0.819, 0.1083, 0.3322], ["O", 0.2252, 0.8643, 0.5349], ["N", 0.7156, 0.7105, 0.2979], ["Zr", 0.0235, 0.5045, 0.6281], ["Si", 0.7066, 0.2744, 0.3474], ["O", 0.0564, 0.9102, 0.7808], ["O", 0.001, 0.8752, 0.4948], ["Si", 0.6313, 0.1089, 0.7928], ["O", 0.8998, 0.9922, 0.3201], ["Zr", 0.7173, 0.4008, 0.576], ["N", 0.6644, 0.5324, 0.3845], ["O", 0.345, 0.7182, 0.5581], ["N", 0.4446, 0.8721, 0.3835], ["O", 0.5762, 0.3159, 0.4393], ["N", 0.3017, 0.3336, 0.5476], ["Si", 0.86, 0.8635, 0.2838], ["Si", 0.8629, 0.3181, 0.4313], ["Si", 0.0545, 0.0869, 0.6419], ["O", 0.1669, 0.7391, 0.4284], ["O", 0.8504, 0.1, 0.5452], ["O", 0.657, 0.9893, 0.6362], ["Si", 0.4122, 0.9226, 0.7289], ["N", 0.9017, 0.2082, 0.4024], ["N", 0.1711, 0.7175, 0.7953], ["O", 0.15, 0.4113, 0.8754], ["O", 0.9251, 0.6653, 0.3575], ["O", 0.6474, 0.9561, 0.3114], ["Si", 0.9883, 0.1366, 0.426], ["Si", 0.4941, 0.674, 0.8502], ["O", 0.3922, 0.291, 0.8868], ["O", 0.6476, 0.1267, 0.3788], ["O", 0.3774, 0.5205, 0.7352], ["O", 0.1606, 0.8448, 0.8762], ["Si", 0.2539, 0.2109, 0.5896], ["N", 0.0857, 0.9993, 0.6859], ["N", 0.8738, 0.3697, 0.5639], ["O", 0.6589, 0.4437, 0.8646], ["O", 0.7013, 0.7551, 0.4821], ["O", 0.7485, 0.0885, 0.7626], ["Si", 0.8247, 0.5548, 0.3985], ["O", 0.4227, 0.956, 0.6012], ["H", 0.2494, 0.5373, 0.2314], ["H", 0.8243, 0.8685, 0.1999], ["H", 0.7028, 0.6423, 0.2706], ["H", 0.9047, 0.4938, 0.2725], ["H", 0.2186, 0.5062, 0.8775], ["H", 0.5616, 0.0638, 0.8858], ["H", 0.4527, 0.0481, 0.9256], ["H", 0.4014, 0.2117, 0.8849]]}, "structure_after_r2scan": {"lattice_angstrom": [[11.424, 0.0, 0.0], [-5.712, 9.894, 0.0], [0.0, 0.0, 26.534]], "sites_fractional": [["W", 0.0593, 0.6193, 0.0584], ["Se", 0.726, 0.286, 0.9952], ["Se", 0.7262, 0.2861, 0.1214], ["W", 0.2248, 0.9512, 0.0584], ["Se", 0.893, 0.6192, 0.9951], ["Se", 0.8929, 0.6199, 0.1213], ["W", 0.0595, 0.1192, 0.0584], ["Se", 0.7257, 0.7858, 0.9952], ["Se", 0.7249, 0.7847, 0.1199], ["W", 0.2253, 0.4523, 0.0584], ["Se", 0.8934, 0.1198, 0.9951], ["Se", 0.893, 0.1197, 0.1213], ["W", 0.3927, 0.7856, 0.0585], ["Se", 0.0591, 0.4527, 0.9953], ["Se", 0.0589, 0.4526, 0.1214], ["W", 0.3923, 0.2872, 0.0586], ["Se", 0.0595, 0.9528, 0.995], ["Se", 0.0593, 0.9522, 0.1213], ["W", 0.5579, 0.6183, 0.058], ["Se", 0.2256, 0.2863, 0.9953], ["Se", 0.2255, 0.2859, 0.1216], ["W", 0.7266, 0.9535, 0.0582], ["Se", 0.3914, 0.6184, 0.9951], ["Se", 0.3922, 0.6189, 0.1214], ["W", 0.56, 0.1192, 0.0585], ["Se", 0.2264, 0.7853, 0.9954], ["Se", 0.226, 0.7856, 0.1215], ["W", 0.7263, 0.4528, 0.0583], ["Se", 0.3916, 0.1196, 0.9966], ["Se", 0.3923, 0.1191, 0.1211], ["W", 0.8934, 0.7861, 0.058], ["Se", 0.5596, 0.4528, 0.9958], ["Se", 0.5595, 0.453, 0.1214], ["W", 0.8926, 0.286, 0.0583], ["Se", 0.5598, 0.9519, 0.9956], ["Se", 0.5598, 0.9526, 0.1214], ["O", 0.3861, 0.2834, 0.7306], ["O", 0.8174, 0.2647, 0.3009], ["Si", 0.9999, 0.891, 0.7255], ["Si", 0.6195, 0.2308, 0.478], ["O", 0.5996, 0.2742, 0.5328], ["O", 0.2233, 0.2452, 0.6479], ["O", 0.0025, 0.3405, 0.6485], ["N", 0.1051, 0.6046, 0.7034], ["O", 0.974, 0.7404, 0.7081], ["Si", 0.3822, 0.5787, 0.3069], ["N", 0.8405, 0.8724, 0.73], ["O", 0.5631, 0.6391, 0.5593], ["N", 0.4803, 0.5323, 0.3361], ["O", 0.9421, 0.5536, 0.7936], ["Zr", 0.8564, 0.1915, 0.6046], ["O", 0.6819, 0.2186, 0.6186], ["O", 0.771, 0.2529, 0.4717], ["Si", 0.5794, 0.0148, 0.4196], ["O", 0.8419, 0.9573, 0.8266], ["O", 0.6718, 0.2715, 0.7873], ["O", 0.6745, 0.9653, 0.4479], ["N", 0.4047, 0.7303, 0.8667], ["O", 0.5153, 0.4495, 0.8009], ["O", 0.0159, 0.8435, 0.2802], ["O", 0.8718, 0.5279, 0.6416], ["Si", 0.5703, 0.8458, 0.3451], ["O", 0.3884, 0.1857, 0.6169], ["O", 0.2575, 0.5371, 0.3498], ["O", 0.5721, 0.7295, 0.6744], ["Si", 0.5792, 0.0623, 0.6343], ["N", 0.4902, 0.9911, 0.7873], ["Si", 0.7383, 0.8683, 0.4365], ["Si", 0.1307, 0.3631, 0.8212], ["O", 0.4158, 0.3089, 0.3887], ["O", 0.0755, 0.6162, 0.5419], ["N", 0.1219, 0.084, 0.5795], ["N", 0.8476, 0.4109, 0.3862], ["O", 0.1849, 0.7604, 0.3115], ["Zr", 0.09, 0.7575, 0.4882], ["O", 0.4507, 0.7425, 0.3058], ["O", 0.5238, 0.0695, 0.6912], ["Si", 0.0366, 0.4643, 0.5236], ["O", 0.8271, 0.7136, 0.8124], ["Zr", 0.9664, 0.9979, 0.5293], ["O", 0.9123, 0.6157, 0.4533], ["Si", 0.784, 0.8213, 0.7902], ["Si", 0.3826, 0.4012, 0.7629], ["Si", 0.8427, 0.0977, 0.8178], ["O", 0.3186, 0.5648, 0.6458], ["O", 0.8718, 0.9199, 0.2247], ["O", 0.7793, 0.6947, 0.6465], ["Si", 0.716, 0.7008, 0.5395], ["O", 0.9258, 0.0662, 0.6443], ["Zr", 0.2749, 0.7314, 0.369], ["O", 0.0902, 0.195, 0.4832], ["Si", 0.0278, 0.7187, 0.3028], ["Zr", 0.7564, 0.8563, 0.6545], ["Si", 0.5757, 0.3754, 0.3858], ["Zr", 0.7385, 0.4689, 0.7922], ["O", 0.7305, 0.5194, 0.7215], ["O", 0.2892, 0.4294, 0.456], ["O", 0.6085, 0.3069, 0.3364], ["Zr", 0.3191, 0.1258, 0.686], ["Zr", 0.3696, 0.5618, 0.5739], ["N", 0.6597, 0.7849, 0.3815], ["Zr", 0.2992, 0.384, 0.3861], ["Si", 0.0887, 0.5818, 0.7669], ["O", 0.0201, 0.4385, 0.4634], ["N", 0.3857, 0.7768, 0.7084], ["O", 0.5398, 0.5912, 0.8813], ["Si", 0.3223, 0.8359, 0.576], ["Zr", 0.0421, 0.7723, 0.8244], ["O", 0.1411, 0.1937, 0.3866], ["O", 0.9928, 0.2195, 0.8286], ["O", 0.5187, 0.0738, 0.4608], ["Si", 0.6479, 0.6427, 0.3498], ["O", 0.2167, 0.7568, 0.6262], ["Si", 0.2326, 0.758, 0.688], ["O", 0.7583, 0.585, 0.5456], ["O", 0.4799, 0.051, 0.8901], ["O", 0.6178, 0.7541, 0.8008], ["O", 0.2478, 0.3382, 0.7972], ["O", 0.2828, 0.9172, 0.71], ["Si", 0.2135, 0.3443, 0.5074], ["O", 0.3205, 0.5093, 0.2528], ["Si", 0.4189, 0.6489, 0.6929], ["O", 0.7215, 0.1094, 0.8498], ["Si", 0.8377, 0.621, 0.6804], ["O", 0.906, 0.9867, 0.4368], ["O", 0.9534, 0.5939, 0.2627], ["Zr", 0.3416, 0.857, 0.8443], ["O", 0.8105, 0.8433, 0.572], ["Si", 0.5363, 0.4527, 0.8635], ["O", 0.1037, 0.4529, 0.7811], ["N", 0.1639, 0.4389, 0.5422], ["Zr", 0.8483, 0.1196, 0.3306], ["O", 0.251, 0.8779, 0.5348], ["N", 0.7454, 0.7208, 0.297], ["Zr", 0.0497, 0.5177, 0.6289], ["Si", 0.7352, 0.2861, 0.3466], ["O", 0.0772, 0.923, 0.7798], ["O", 0.026, 0.8851, 0.4949], ["Si", 0.6526, 0.1228, 0.7948], ["O", 0.9293, 0.0054, 0.3154], ["Zr", 0.743, 0.4127, 0.576], ["N", 0.6946, 0.545, 0.3842], ["O", 0.3703, 0.7315, 0.5585], ["N", 0.473, 0.8835, 0.3833], ["O", 0.607, 0.3286, 0.4386], ["N", 0.3299, 0.3473, 0.5479], ["Si", 0.8894, 0.8725, 0.281], ["Si", 0.8917, 0.3295, 0.4305], ["Si", 0.0787, 0.0974, 0.6405], ["O", 0.1964, 0.7513, 0.4285], ["O", 0.8757, 0.1117, 0.5445], ["O", 0.6823, 0.0033, 0.6355], ["Si", 0.4368, 0.9371, 0.7289], ["N", 0.9315, 0.2204, 0.4014], ["N", 0.19, 0.7321, 0.796], ["O", 0.1747, 0.4354, 0.8757], ["O", 0.9565, 0.6772, 0.3575], ["O", 0.6752, 0.9669, 0.3103], ["Si", 0.0178, 0.1494, 0.4256], ["Si", 0.5206, 0.6999, 0.8492], ["O", 0.4084, 0.3282, 0.8908], ["O", 0.6763, 0.1386, 0.3781], ["O", 0.3994, 0.5355, 0.7352], ["O", 0.1812, 0.8653, 0.8752], ["Si", 0.2809, 0.223, 0.5892], ["N", 0.1088, 0.0098, 0.6848], ["N", 0.8996, 0.382, 0.5635], ["O", 0.6783, 0.4585, 0.8657], ["O", 0.7291, 0.7689, 0.4821], ["O", 0.7718, 0.1061, 0.7641], ["Si", 0.8543, 0.566, 0.398], ["O", 0.4479, 0.9702, 0.6013], ["H", 0.2704, 0.5402, 0.2333], ["H", 0.7985, 0.8567, 0.2037], ["H", 0.7348, 0.6497, 0.2711], ["H", 0.936, 0.5055, 0.2725], ["H", 0.2461, 0.5299, 0.8771], ["H", 0.5762, 0.0794, 0.8909], ["H", 0.4564, 0.075, 0.9224], ["H", 0.3939, 0.2386, 0.8855]]}, "definitions": "The barrier for holes is the channel's valence edge less the insulator's, and that for electrons is the insulator's conduction edge less the channel's. By our own rule, the glass's valence edge passes over one filled level for every 20 anions, which in oxides usually puts it 0.2 to 0.7 eV under the highest, and with nitrogen can put it further. Its conduction edge passes over up to as many empty levels that are spread over fewer than ten atoms.", "run_times": ["r²SCAN and HSE06 on the channel in our DFT code, 2 runs (3 to 12 atoms): 24 to 45 s each on 16 vCPUs (AMD EPYC, Intel Xeon).", "melt, quench and vibrations of the glass with PET-MAD, 6 runs (113 atoms): 938 to 1,040 s each on 4 vCPUs (Intel Xeon).", "r²SCAN relaxation of the glass in our DFT code, 6 runs (113 atoms): 189 to 367 s each on 16 vCPUs (AMD EPYC).", "levels of the glass in our DFT code, once with HSE06 and twice with dielectric-dependent PBE0, 6 runs (113 atoms): 261 to 456 s each on 16 vCPUs (AMD EPYC, Intel Xeon).", "melt and quench of the film with PET-MAD, 16 runs (144 atoms): 1,112 to 2,999 s each on 4 vCPUs (AMD EPYC, Intel Xeon).", "relaxation of the sheet on the film with PET-MAD and D3, 16 runs (180 atoms): 383 to 967 s each on 4 vCPUs (AMD EPYC, Intel Xeon).", "r²SCAN+rVV10 relaxation of the stack in our DFT code, 16 runs (180 atoms): 77 to 222 s each on 16 vCPUs (AMD EPYC, Intel Xeon)."]}